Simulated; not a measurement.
{"formula": "TiNi", "space_group": "Cmcm", "property": "Raman spectrum", "method": {"name": "harmonic modes at Γ, from force constants by perturbation theory in r²SCAN", "program": "The DFT code, with our own scripts for the modes and their symmetries", "known_error": "In our tests on 8 metals, half of 23 measured Raman lines were met within 2.1%, but three were 13 to 15% off."}, "notes": ["The lines' areas aren't calculated.", "The k-points can move a metal's low modes far: in our tests a denser mesh raised one by half in one metal, and made a large imaginary one real in another."], "caution": "Some of these results are doubtful; see the notes after them.", "structure": {"cell": {"a": 2.903, "b": 9.371, "c": 3.976}, "sites": [["Ti", "4c", 0, 0.1422, 0.25], ["Ni", "4c", 0, 0.4147, 0.25]], "relaxed_in": "r²SCAN", "starting_structure": "a measured one from the Crystallography Open Database"}, "values": {"lines_allowed_by_symmetry": 6, "strongest_line_cm-1": null, "strongest_line_percent_of_area": null, "strongest_line_efficiency_1e-9_per_cm_per_sr": null, "total_efficiency_1e-9_per_cm_per_sr": null, "lines": [{"frequency_cm-1": 155, "symmetry": "B1g", "kinetic_energy_and_motion": "Ni 69%, Ti 31%"}, {"frequency_cm-1": 195, "symmetry": "B3g", "kinetic_energy_and_motion": "Ti 57%, Ni 43%"}, {"frequency_cm-1": 199, "symmetry": "B1g", "kinetic_energy_and_motion": "Ti 69%, Ni 31%"}, {"frequency_cm-1": 212, "symmetry": "Ag", "kinetic_energy_and_motion": "Ni 86%"}, {"frequency_cm-1": 256, "symmetry": "Ag", "kinetic_energy_and_motion": "Ti 86%"}, {"frequency_cm-1": 257, "symmetry": "B3g", "kinetic_energy_and_motion": "Ni 57%, Ti 43%"}], "optical_modes_by_where_symmetry_allows_them": {"Raman": "2Ag + 2B1g + 2B3g", "infrared": "B1u + B2u + B3u"}}, "ground_state": {"method": "r²SCAN", "program": "dft", "energy_above_hull_meV_per_atom": 0, "magnetic_order": "none"}, "notes_on_the_results": {"notes": ["In r²SCAN the crystal has no gap, so any laser would be in resonance.", "A separate calculation of its harmonic spectrum, by frozen waves, found no imaginary mode at its own wavevectors.", "The remaining notes are on the crystal's structure and ground state.", "The crystal's relaxation began in space group P2_1/m with 4 atoms in the primitive cell, and ended within 0.03 Å of the higher symmetry of space group Cmcm."]}, "run_times": {"this_property": ["r²SCAN DFPT Γ-point phonons with their ground state (4 atoms, 3,762 k-points): 10 min on 16 vCPUs (AMD EPYC)."]}}